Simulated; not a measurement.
{"formula": "SiAs4Se8", "space_group": "F-43m", "property": "point defect", "of": {"defect": "interstitial Se"}, "method": {"name": "r²SCAN+rVV10 supercell at one k-point, searched from several starting structures in PBEsol, corrected for its size, and set against HSE06's band edges", "program": "VASP 6.6.1, with our DFT code for the band edges and the permittivity, and pydefect 0.10.1 for the correction"}, "notes": ["Charges from +4 to −2 were calculated, in a supercell of 52 atoms whose images lie 10.9 Å apart. There, at one mean-value k-point, away from Γ, VASP relaxed 24 defect structures with PBEsol, and then, with r²SCAN+rVV10, the best at each charge that the defect held. A relaxation stops, often at its first step in the second functional, once it is predicted to gain under 4 meV more in the first or 8 meV in the second, and that gain is counted. One that runs out of steps may have up to 50 meV left. The size correction (after Kumagai and Oba) uses a static permittivity of 28."], "caution": "Some of these results are doubtful; see the notes after them.", "structure": {"cell": {"a": 10.911}, "sites": [["Si", "4a", 0, 0, 0], ["As", "16e", 0.3853, 0.3853, 0.3853], ["Se", "16e", 0.1207, 0.1207, 0.1207], ["Se", "16e", 0.6193, 0.6193, 0.6193]], "relaxed_in": "r²SCAN+rVV10", "starting_structure": "a calculated one from the Open Quantum Materials Database"}, "values": {"host_band_gap_eV": 1.03, "stable_charges": [2, 0], "transition_levels": [{"charges": "+2/0", "above_valence_band_eV": 0.42, "below_conduction_band_eV": 0.61}], "formation_energy_with_fermi_level_at_valence_band_top_eV": {"+4": 1.04, "+3": 1.01, "+2": 0.83, "+1": 1.47, "0": 1.67, "-2": 3.78}, "formation_energy_with_fermi_level_in_mid_gap_eV": 1.67, "growth_for_these_energies": {"favours_the_defect": "most", "chemical_potentials_from_elements_at_0_K_eV": {"Se": 0.0}, "in_equilibrium_with": ["the phases into which the crystal would decompose, in its place", "elemental Se"]}, "opposite_growth": {"chemical_potentials_from_elements_at_0_K_eV": {"Se": -0.23}, "in_equilibrium_with": ["the phases into which the crystal would decompose, in its place", "elemental As", "solid As₂Se₃ from the Materials Project"], "adds_to_formation_energy_eV": 0.23}, "capture_of_a_carrier": {"charge_before": 1, "captures": "hole", "zero_phonon_line_eV": 0.65, "relaxation_energy_eV": 0.37, "mean_phonon_energy_meV": 15, "huang_rhys_factor": 24.2, "classical_barrier_to_nonradiative_capture_eV": 0.05, "emission_peak_if_radiative_eV": null, "emission_width_at_300_K_eV": null}}, "ground_state": {"method": "r²SCAN+rVV10", "program": "our DFT code", "energy_above_hull_meV_per_atom": 49, "magnetic_order": "none"}, "notes_on_the_results": {"notes": ["Aligned by the mean electrostatic potential, HSE06's valence-band top lies 0.15 eV below r²SCAN+rVV10's, and its conduction-band bottom 0.18 eV above r²SCAN+rVV10's, whose gap is 0.69 eV with the supercell's settings. Unless it is said below, a deep level stays put while those edges move, so its depth changes by that edge's shift.", "The level (+2/0) takes more than one electron at once (negative U), and there the charge +1 lies 0.22 eV higher. No negative state was found to be stable in the gap (though the crossing (0/−2) lies only 0.02 eV inside the conduction band).", "At a charge of 0, it has 1 Si at 2.21 Å and 1 Se at 2.33 Å, and one Si atom has moved 0.8 Å away from it. At a charge of +2, it has 3 Se at 2.51 to 2.54 Å.", "At a charge of −2 it or the atoms near it can rearrange, but the best such structure that was found misses being stable by 0.05 eV where it comes nearest: it has 2 As at 2.54 to 2.59 Å, 1 Si at 2.58 Å and 4 Se at 2.88 to 3.07 Å, and one Se atom has moved 0.9 Å away from it.", "These energies put the crystal 49 meV per atom above its competing phases of other formulas, so it is taken as level with them, which narrows the chemical potentials' range or fixes them.", "At a charge of +1 the defect can capture a hole from the valence-band top, which frees 0.65 eV. The atoms then move, by 5.6 amu^½ Å in mass-weighted distance, and give 0.37 eV to phonons, so the emission peaks at 0.28 eV. Of that relaxation, 0.12 eV is the correction for the cell's size, mostly for the ions' polarisation beyond it. The motion and its forces are only those within the cell. By the forces that set off that motion, the phonons' mean energy is 15 meV, and so the Huang–Rhys factor is 24. That makes the band 0.18 eV wide at half its height in the cold, and 0.33 eV at 300 K. The two states' parabolas cross 0.05 eV up, which is the classical barrier to capture without light. Any error in HSE06's gap passes into these energies. This capture is at the level (+2/+1), 0.65 eV above the valence-band top and 0.38 eV below the conduction-band bottom. That isn't among the levels above, since the state at a charge of +1 misses being stable by 0.22 eV where it comes nearest. In that state, with one unpaired electron and 40% of the atoms' spin on one Se, it has 3 Se at 2.31 to 2.82 Å. Stiff modes rule the phonons' mean energy, so the Huang–Rhys factor is a lower bound. By these energies so much of what the capture frees goes to phonons that it would hardly give light, so its peak and width are only for information. In our tests in GaN, this method's emission peaks were 0.15 to 0.9 eV too low.", "With the Fermi level at the valence-band top, the formation energy is 3.01 eV at a charge of −1. By these runs that charge is never stable, and in a larger cell the defect may not keep it.", "At a charge of +3, where it isn't stable, the last carriers may be the band's own, which only so small a cell holds near the defect. Each charge's spin was chosen at a k-point that splits degenerate levels, and in PBEsol unless another came close there, so a higher one may be the true one. Only its likeliest places were calculated, so a lower one may have been missed. Only the nearest neighbours are listed, so longer bonds may be left out.", "The remaining notes are on the crystal's structure and ground state.", "At its size, the gap in r²SCAN+rVV10 is typically 20 to 40% too narrow, by our tests, and can be under half the real one."], "on_the_method": {"known_error": "This sort of defect wasn't checked systematically, but donors' levels deeper than 0.1 eV were 0.4 eV from measured ones on average, and anion vacancies' 0.6 eV; formation energies were 0.5 eV off for Schottky and Frenkel pairs, nearly all in halides, and a like calculation of neutral oxygen vacancies was 0.8 eV off."}}, "run_times": {"this_property": ["Our DFT code, r²SCAN single point, 2 runs (13 atoms): 17 s (5×5×5 k-mesh) and 18 s (3×3×3 k-mesh) on 4 vCPUs (Intel Xeon Platinum 8259CL).", "Our DFT code, r²SCAN single point with band energies, 2 runs (13 atoms, 4×4×4 k-mesh): 17 s (bands at 21 k-points) and 30 s (bands at 34 k-points) on 4 vCPUs.", "Our DFT code, HSE06 single point (13 atoms, 4×4×4 k-mesh): 64 s on 16 vCPUs (AMD EPYC).", "Our DFT code, r²SCAN single point with band energies (13 atoms, 4×4×4 k-mesh, bands at 4 k-points): 14 s on 4 vCPUs (AMD EPYC).", "Our DFT code, r²SCAN DFPT Γ-point phonons, permittivity and Born charges with their ground state (13 atoms, 4×4×4 k-mesh, 6×6×6 k-mesh for the density and further k-points of its own for the field's response): 80 s on 16 vCPUs (AMD EPYC).", "pydefect, finite-size charge corrections, 33 runs: 2 to 4 s each on 4 vCPUs, summing to 79 s.", "Its runs, timed or not, include those on the perfect crystal, and any on an element, but not those behind its hull of competing phases."]}}